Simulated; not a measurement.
{"reaction": "SiCl3(NHtBu) → SiCl3(NH2) + Me2C=CH2", "what": "Loss of an alkene from NHtBu in (tert-butylamino)trichlorosilane, in the gas", "ligands": {"NHtBu": "tert-butylamido", "NH2": "amido"}, "about": "Each species is calculated as one uncharged molecule in vacuum, in its lowest form found, whatever its form in a real solid, liquid or vapour. Molecules are chosen to fill series, and some have never been made.", "series": ["Loss of an alkene from NHtBu in MCl3(NHtBu), in the gas", "Loss of an alkene from X in SiCl3X, in the gas", "Loss of an alkene from NHtBu in Si(NHtBu)Z3, in the gas"], "method": {"program": "The DFT code, in Gaussian basis sets, with all electrons and scalar relativity (X2C).", "structures": "Shapes, conformers and spins were searched with the learned potential OrbMol-v2. The lowest few of each spin were then relaxed in PBE0-D3(BJ), which also gave the harmonic vibrations. That used x2c-TZVPPall on C and H, and the energies' basis on other atoms.", "energies": "Single points on those structures, each with a search for lower electronic states, in x2c-TZVPPall (quadruple zeta from K on) with added diffuse functions, and with no counterpoise correction. Open shells are unrestricted, and so is a singlet where that lowers it. Each species has the spin that is lowest in ωB97M-V, which is the main method. ωB97M(2) is a double hybrid.", "CCSD(T)": "On restricted Hartree–Fock orbitals, in x2c-TZVPPall, plus MP2's change on going to x2c-QZVPPall with added diffuse functions. Hf to Hg instead have cc-pwCVTZ-PP and cc-pwCVQZ-PP, with core potentials. The valence is correlated, with any shells just under it, and the rest is frozen. It isn't extrapolated to a complete basis.", "thermal_terms": "An ideal gas at 1 bar, of rigid rotors with PBE0-D3(BJ)'s unscaled harmonic vibrations. The entropy of modes under about 100 cm⁻¹ is damped by Grimme's formula. Only one conformer counts, so entropies and free energies of floppy molecules are rough. All the methods share these terms, and the spin–orbit shift.", "charges_and_bond_orders": "Intrinsic charges and spin populations come from the DFT code's own form of intrinsic atomic orbitals, and bond orders are Wiberg–Mayer indices in similar orbitals.", "spin_orbit_coupling": "Only degenerate radicals' first-order lowering is counted, from their PBE0 orbitals, or for a free atom from the DFT code's built-in PBE atom."}, "check_against_measurements": "This kind of step is unchecked, as the check had no such case. On 16 measured enthalpies of reductive elimination (of H2, CH4, SiH4 or a halogen, mostly from groups 13 and 14), ωB97M-V is off by a mean of 11 kJ/mol (3.7%), and passes the marks that were set beforehand.", "check_of_the_search": "Of 139 random reactions that were searched again, with 2.5 times the effort and other random starts, 0 of 263 species and 2 of 32 saddles came out over 4 kJ/mol lower. The largest fall in a barrier was 41 kJ/mol (13%). The reaction enthalpies moved by a mean of 0.1 kJ/mol (0.04%). That leaves out 1 whose repeat hadn't ended.", "products_less_reactants": {"enthalpy_at_298_K_kJ_per_mol": {"ωB97M-V": 67.6, "PBE0-D3(BJ)": 73.5, "r²SCAN-D4": 64.6, "ωB97M(2)": 70.3, "CCSD(T)": 66.6}, "agreement": "The 5 values agree on its sign. They span 9 kJ/mol, or 13% of ωB97M-V's.", "its_parts_kJ_per_mol": {"ωB97M-V electronic energy": 78.2, "spin–orbit shift": 0.0, "PBE0-D3(BJ) zero-point energy": -13.5, "heating to 298 K": 2.9}, "PBE0-D3(BJ)_entropy_at_298_K_J_per_mol_K": 190, "ωB97M-V_Gibbs_energy_at_1_bar_kJ_per_mol": {"298 K": 11, "500 K": -29, "700 K": -70}, "D3(BJ)_dispersion's_part_of_PBE0's_value_kJ_per_mol": 20.2}, "barrier": {"path": "One step, in the reactant's spin, in which a hydrogen moves from the alkyl group's second carbon to the ligand's donor atom, whose bond to that group breaks. No other mechanism was searched, and one may be faster.", "search": "It's the lowest found in 16 tries with the learned potential OrbMol-v2, refined in PBE0-D3(BJ). Only the potential's own saddle, which lies close by, was followed downhill to both sides.", "check_against_measurements": "This kind of step is unchecked, as the check had no such case. A check on 9 measured activation energies (of β-hydride elimination from alkyls of B, Al and Ga, and of the decay of SiH4, Si2H6 and GeH4) missed its marks, as only 5 gave a saddle in PBE0. With ωB97M-V added for such saddles, 9 of the same cases give one, and ωB97M-V is off by a mean of 10 kJ/mol (6.3%), and most on Si2H6, whose saddle lies under its products. Its changes between like molecules are 83% off, and too few are clear for a verdict.", "from_the_separate_reactants_to_the_saddle_without_tunnelling": {"enthalpy_at_298_K_kJ_per_mol": {"ωB97M-V": 271.5, "PBE0-D3(BJ)": 260.7, "r²SCAN-D4": 240.8, "ωB97M(2)": 277.2, "CCSD(T)": 280.4}, "agreement": "The 5 values agree on its sign. They span 40 kJ/mol, or 15% of ωB97M-V's.", "its_parts_kJ_per_mol": {"ωB97M-V electronic energy": 292.5, "spin–orbit shift": 0.0, "PBE0-D3(BJ) zero-point energy": -22.6, "heating to 298 K": 1.6}, "PBE0-D3(BJ)_entropy_at_298_K_J_per_mol_K": 14, "ωB97M-V_Gibbs_energy_at_1_bar_kJ_per_mol": {"298 K": 267, "500 K": 265, "700 K": 263}, "D3(BJ)_dispersion's_part_of_PBE0's_value_kJ_per_mol": 0.7}, "saddle_in_PBE0-D3(BJ)": {"imaginary_wavenumber_cm⁻¹": 1240, "breaking": [{"bond": "C–H", "length_Å": 1.219, "order": 0.57}, {"bond": "N–C", "length_Å": 2.398, "order": 0.24}], "forming": [{"bond": "N–H", "length_Å": 1.598, "order": 0.22}], "moving_hydrogen's_intrinsic_charge_e": 0.3, "centre's_intrinsic_charge_e": 1.21, "atoms_Å": "Si 0.000 0.000 0.000; Cl 0.007 -2.005 0.482; Cl -1.524 0.210 -1.385; Cl -0.649 1.003 1.672; C 2.976 0.419 -3.109; C 2.597 -0.788 -2.345; C 3.441 -1.267 -1.314; C 1.469 -1.599 -2.839; N 1.500 0.407 -0.580; H 2.108 0.954 -3.486; H 3.566 0.075 -3.969; H 3.610 1.085 -2.525; H 4.451 -0.870 -1.279; H 3.326 -2.305 -1.020; H 2.756 -0.581 -0.575; H 0.646 -0.988 -3.203; H 1.860 -2.183 -3.685; H 1.113 -2.303 -2.090; H 1.670 1.407 -0.608"}}, "rates": {"method": "Transition-state theory for this one path, with no tunnelling or recrossing. It's capped where the step or its reverse would outrun the collisions of hard spheres 5 Å across. It's the forward rate alone, in the high-pressure limit, so a small molecule at a reactor's pressure can be far slower, and a surface far faster. The rates aren't checked against measurements, and an error of 10 kJ/mol changes one 8-fold at 300 °C. The methods share their entropies, whose error can be tenfold too, and isn't in the spread.", "200 °C": {"log10_of_the_rate_per_s": {"ωB97M-V": -16.3, "PBE0-D3(BJ)": -15.1, "r²SCAN-D4": -12.9, "ωB97M(2)": -16.9, "CCSD(T)": -17.3}, "spread_across_methods_in_powers_of_ten": 4.4, "in_ωB97M-V": {"set_by": "the saddle", "ΔH_kJ_per_mol": 272, "log10_of_the_prefactor_of_exp(−ΔH/RT)_per_s": 13.7}}, "300 °C": {"log10_of_the_rate_per_s": {"ωB97M-V": -11.0, "PBE0-D3(BJ)": -10.0, "r²SCAN-D4": -8.2, "ωB97M(2)": -11.5, "CCSD(T)": -11.8}, "spread_across_methods_in_powers_of_ten": 3.6, "in_ωB97M-V": {"set_by": "the saddle", "ΔH_kJ_per_mol": 273, "log10_of_the_prefactor_of_exp(−ΔH/RT)_per_s": 13.8}}, "400 °C": {"log10_of_the_rate_per_s": {"ωB97M-V": -7.3, "PBE0-D3(BJ)": -6.4, "r²SCAN-D4": -4.9, "ωB97M(2)": -7.7, "CCSD(T)": -8.0}, "spread_across_methods_in_powers_of_ten": 3.1, "in_ωB97M-V": {"set_by": "the saddle", "ΔH_kJ_per_mol": 273, "log10_of_the_prefactor_of_exp(−ΔH/RT)_per_s": 13.9}}}, "species": [{"species": "SiCl3(NHtBu)", "name": "(tert-butylamino)trichlorosilane", "formula": "C4H10Cl3NSi", "spin": "singlet", "starts_relaxed": {"by the learned potential": 24, "by DFT, until clearly higher": 1}, "in_PBE0-D3(BJ)": {"bonds_to_the_centre": [{"ligand": "Cl", "count": 3, "distances_Å": {"Si–Cl": 2.047}, "bond_order": 0.85, "relaxed_force_constant_N_per_m": 272, "ligand's_intrinsic_charge_e": -0.32}, {"ligand": "NHtBu", "count": 1, "distances_Å": {"Si–N": 1.68}, "bond_order": 0.92, "relaxed_force_constant_N_per_m": 483, "ligand's_intrinsic_charge_e": -0.29}], "angles_degrees": {"Cl–Si–Cl": [105, 108, 109], "Cl–Si–N": [106, 114]}, "centre's_charge_e": {"intrinsic": 1.23, "Bader": 3.02}, "dipole_moment_D": 2.92, "highest_filled_level_eV": -7.56, "orbital_gap_eV": 7.13, "zero_point_energy_kJ_per_mol": 379.9, "entropy_at_298_K_J_per_mol_K": 458, "strongest_harmonic_infrared_bands_[cm⁻¹,km/mol]": [[585, 189], [603, 168], [1067, 94], [1262, 145], [1408, 82]], "atoms_Å": "Si 0.000 0.000 0.000; Cl 0.169 -1.803 0.954; Cl -1.624 -0.182 -1.221; Cl -0.406 1.436 1.388; C 2.892 0.831 -2.657; C 2.283 -0.208 -1.725; C 3.387 -0.927 -0.953; C 1.477 -1.212 -2.537; N 1.397 0.497 -0.788; H 2.112 1.352 -3.214; H 3.571 0.357 -3.368; H 3.465 1.571 -2.092; H 4.073 -1.431 -1.637; H 2.962 -1.672 -0.279; H 3.964 -0.217 -0.356; H 0.695 -0.714 -3.110; H 2.136 -1.734 -3.231; H 1.012 -1.965 -1.897; H 1.818 1.326 -0.394"}}, {"species": "SiCl3(NH2)", "name": "aminotrichlorosilane", "formula": "H2Cl3NSi", "spin": "singlet", "starts_relaxed": {"by the learned potential": 24, "by DFT, until clearly higher": 3}, "in_PBE0-D3(BJ)": {"bonds_to_the_centre": [{"ligand": "Cl", "count": 2, "distances_Å": {"Si–Cl": 2.032}, "bond_order": 0.89, "relaxed_force_constant_N_per_m": 296, "ligand's_intrinsic_charge_e": -0.31}, {"ligand": "Cl", "count": 1, "distances_Å": {"Si–Cl": 2.043}, "bond_order": 0.86, "relaxed_force_constant_N_per_m": 280, "ligand's_intrinsic_charge_e": -0.32}, {"ligand": "NH2", "count": 1, "distances_Å": {"Si–N": 1.683}, "bond_order": 0.9, "relaxed_force_constant_N_per_m": 444, "ligand's_intrinsic_charge_e": -0.32}], "angles_degrees": {"Cl–Si–Cl": [107, 111], "Cl–Si–N": [108, 115]}, "centre's_charge_e": {"intrinsic": 1.26, "Bader": 3.02}, "dipole_moment_D": 2.35, "highest_filled_level_eV": -8.4, "orbital_gap_eV": 7.85, "zero_point_energy_kJ_per_mol": 83.2, "entropy_at_298_K_J_per_mol_K": 359, "strongest_harmonic_infrared_bands_[cm⁻¹,km/mol]": [[344, 141], [592, 360], [848, 89], [922, 120], [1567, 72]], "atoms_Å": "Si 0.000 0.000 0.000; Cl -0.602 -1.323 -1.420; Cl 0.268 1.853 -0.788; Cl -1.519 0.146 1.359; N 1.474 -0.527 0.618; H 2.049 0.090 1.168; H 1.614 -1.496 0.852"}}, {"species": "Me2C=CH2", "name": "isobutene", "formula": "C4H8", "smiles": "C=C(C)C", "spin": "singlet"}], "run_times": ["search over shapes, conformers and spins, with the learned potential OrbMol-v2, 3 runs (7 to 19 atoms): 18 to 137 s each on 4 vCPUs (AMD EPYC, Intel Xeon).", "PBE0-D3(BJ) relaxations and vibrations, in the DFT code (19 atoms): 207 s on 8 vCPUs (AMD EPYC).", "single points in four functionals, with PBE0's charges and bond orders, in the DFT code, 2 runs (19 atoms): 98 to 310 s each on 8 vCPUs (AMD EPYC, Intel Xeon).", "PBE0-D3(BJ) relaxations and vibrations, in the DFT code, 2 runs (7 to 12 atoms): 16 to 117 s each on 4 vCPUs (AMD EPYC).", "single points in four functionals, with PBE0's charges and bond orders, in the DFT code, 2 runs (7 to 12 atoms): 37 to 53 s each on 4 vCPUs (AMD EPYC).", "CCSD(T) in a triple-zeta basis, and MP2 in a quadruple-zeta one, in the DFT code, 2 runs (19 atoms): 256 to 319 s each on 32 vCPUs (AMD EPYC).", "CCSD(T) in a triple-zeta basis, and MP2 in a quadruple-zeta one, in the DFT code, 2 runs (7 to 12 atoms): 16 to 20 s each on 8 vCPUs (AMD EPYC).", "search for the saddle point, with the learned potential OrbMol-v2 (19 atoms): 333 s on 4 vCPUs (AMD EPYC).", "PBE0-D3(BJ) saddle search and vibrations, in the DFT code (19 atoms): 120 s on 8 vCPUs (AMD EPYC)."]}